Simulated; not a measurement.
{"formula": "La2Rh4GeP3", "space_group": "P-4m2", "property": "orbital make-up of the electronic states", "method": {"name": "r²SCAN, with Löwdin's projections of the states", "program": "our DFT code", "known_error": "In our tests on 61 crystals, our DFT code and VASP agreed within 0.05 eV on a centre and 1 point on a share nine times in ten, but another choice of orbitals often changes a share by 10 to 60% of itself, and typically moves a centre by 0.1 eV, or by 0.3 for an early metal's d and 0.7 for a metal's p."}, "notes": ["Our DFT code projects the states on free atoms' orbitals, made orthogonal by Löwdin's method, and our own script averages over energy, so counts and shares are approximate.", "A shell's centre is the mean energy of the middle 80% of its filled states, over all its element's atoms, and its marks are the means around their 10% and 90% points. Its count includes its share of the bonds, so a formally empty shell has one too.", "Energies are from the Fermi level, and states are counted down to −12 eV, or −17 for La 5d, Ge 4s, Ge 4p and P 3p. A shell may have gaps between its marks, so its centre is a mean and needn't be a level. Weight in a distant band can pull a mark far out, and the centre too.", "Densities of states are of both spins, and are converged to about 5%, except beside narrow peaks and in dips. Those at the Fermi level are averaged over about 0.1 eV, so beside a steep edge they take in its tail.", "The rest of the states lies in shells that aren't named, such as most elements' outer s, or in no orbital, as between the atoms. Most metals' empty p shells aren't projected on, so their neighbours' counts and shares take in part of that weight.", "The d shell of La is wide enough to take in part of the neighbours' states, so its weight in the filled states and at the Fermi level can be too high.", "The f shell of La is empty in the free atom, so its count is mixed in from other states, and its weight in the filled states and at the Fermi level depends much on the projection."], "caution": "The crystal's structure or ground state is in some doubt; see the notes after the results.", "structure": {"cell": {"a": 4.213, "c": 9.752}, "sites": [["La", "2g", 0, 0.5, 0.2547], ["Rh", "1a", 0, 0, 0], ["Rh", "1b", 0.5, 0.5, 0], ["Rh", "2g", 0, 0.5, 0.6234], ["Ge", "1c", 0.5, 0.5, 0.5], ["P", "1d", 0, 0, 0.5], ["P", "2g", 0, 0.5, 0.8685]], "relaxed_in": "r²SCAN", "starting_structure": "a calculated one from the Alexandria database"}, "values": {"filled_shells": {"La 5d": {"electrons_per_atom": 2.2, "centre_eV": -2.98, "lower_mark_eV": null, "upper_mark_eV": -0.4}, "La 4f": {"electrons_per_atom": 0.2, "centre_eV": -2.19, "lower_mark_eV": -5.8, "upper_mark_eV": -0.3}, "Rh 4d": {"electrons_per_atom": 8.3, "centre_eV": -3.12, "lower_mark_eV": -5.5, "upper_mark_eV": -1.2}, "Ge 4s": {"electrons_per_atom": 1.3, "centre_eV": -9.22, "lower_mark_eV": -10.7, "upper_mark_eV": -3.8}, "Ge 4p": {"electrons_per_atom": 2.6, "centre_eV": -3.71, "lower_mark_eV": null, "upper_mark_eV": -0.6}, "P 3p": {"electrons_per_atom": 3.5, "centre_eV": -4.47, "lower_mark_eV": -6.2, "upper_mark_eV": -1.1}}, "states_at_the_fermi_level_per_eV_per_atom": 0.59, "mean_states_per_eV_per_atom_in_ranges_from_the_fermi_level": {"−1.5 to 0 eV": 0.58, "−0.3 to 0 eV": 0.54, "0 to 0.3 eV": 0.6, "0 to 1.5 eV": 0.41}, "shares_at_the_fermi_level_percent": {"Rh 4d": 43, "La 5d": 22, "P 3p": 19, "Ge 4p": 6, "La 4f": 3, "Ge 4s": 1, "the rest": 7}, "states_at_the_fermi_level_per_eV_per_atom_of_its_element": {"La 5d": 0.64, "La 4f": 0.093, "Rh 4d": 0.62, "Ge 4s": 0.077, "Ge 4p": 0.33, "P 3p": 0.36}}, "ground_state": {"method": "r²SCAN", "program": "our DFT code", "energy_above_hull_meV_per_atom": 36, "magnetic_order": "ferromagnetic", "kind_of_order_is_decided_in_this_method": false}, "notes_on_the_results": {"notes": ["Part of La 5d lies far down, among the s bands, which pull its lower mark down to −9.0 eV, so that isn't given as a value.", "Part of Ge 4p lies far down, among the s bands, which pull its lower mark down to −8.1 eV, so that isn't given as a value.", "Within 1.5 eV of the Fermi level the density of states, per eV and atom and averaged over about 0.1 eV, is highest (0.71) at the lower end of that range. Within 1.5 eV of the Fermi level it is lowest (0.27) at +1.25 eV.", "The remaining notes are on the crystal's structure and ground state.", "The magnetic order is undecided, since the lowest states are too close to rank with confidence. DFT often gives a metal weak moments that the real one lacks, so this one's may not be real.", "The ground state leaves out spin–orbit coupling, which is strong on Rh, and can change or remove the moments, and with them the order and any gap."]}, "run_times": {"this_property": ["Our DFT code, r²SCAN single point with density of states (10 atoms, 324 k-points, 1,792-point k-mesh for the density of states, spin-polarised): 67 s on 16 vCPUs (AMD EPYC)."]}}